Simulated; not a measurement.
{"series": "Single impacts of H at 5 eV on monoclinic HfO₂(-111), along the normal, aimed at point 1 of an evenly scattered sequence", "what_changes": "the surface's ending or coverage, and with it the atoms at the aim", "about": "These values are gathered from the members' own records, and the series may have further members that aren't given here. A pair of members is compared in the methods that have both. The methods disagree on it if two put it in opposite orders, each by more than any stated margin, and it's otherwise too close to tell if one is within that margin. Signs are counted likewise. A percentage is null where the mean size is within the margin. Agreement between methods doesn't show that they're right.", "quantities": [{"quantity": "the share of its energy that the projectile takes away, in %", "methods_and_checks": ["Each value is from one trajectory of a neutral atom into a slab at rest, by Born–Oppenheimer dynamics in VASP in the functional that is named. It hasn't been checked against measurements. The periodic cells are small, which can change what leaves and the damage. Such cells were tested against much larger ones with Ar, on a learned potential. Where either cell lost an atom off its top, both lost as many in about 70%. The counts of broken bonds differed by 28% of their mean. Bonds are judged by distance."], "members": [{"member": "bare monoclinic HfO₂(-111)", "note": "In r²SCAN: The H stays, and once relaxed lies 2.8 Å beneath the host's top, bonded to 2 Hf (2.33 to 2.35 Å). Nothing leaves within 241 fs. Once relaxed, the slab's remaining atoms are within 0.2 Å of their places, and no bond between them is broken or new. Its own record lists a doubt.", "r²SCAN": 0.0}, {"member": "fluorinated monoclinic HfO₂(-111), with 18.3 F per nm²", "note": "In r²SCAN: The H stays, and once relaxed lies 1.9 Å beneath the host's top, bonded to 1 O (1.01 Å). Nothing leaves within 239 fs. Once relaxed, atoms of the slab that have moved by over 1 Å: none. The furthest move is 0.75 Å. Bonds between its remaining atoms that are broken: 1 Hf–F. New ones: none.", "r²SCAN": 0.0}]}, {"quantity": "the projectile's greatest depth beneath the top layer of Hf atoms, in Å", "methods_and_checks": ["Each value is from one trajectory of a neutral atom into a slab at rest, by Born–Oppenheimer dynamics in VASP in the functional that is named. It hasn't been checked against measurements. That layer's height is the one above which the slab at rest has about one such atom per 30 Å²."], "members": [{"member": "bare monoclinic HfO₂(-111)", "note": "Its highest Hf, which is bonded to 6 O, lies 0.3 Å above that layer, and its highest atom of any kind 1.2 Å. Its own record lists a doubt.", "r²SCAN": 2.57}, {"member": "fluorinated monoclinic HfO₂(-111), with 18.3 F per nm²", "note": "Its highest Hf, which is bonded to 3 O and 5 F, lies 0.3 Å above that layer, and its highest atom of any kind 2.1 Å.", "r²SCAN": 2.65}]}, {"quantity": "the greatest kinetic energy of any of the slab's atoms, in eV", "methods_and_checks": ["Each value is from one trajectory of a neutral atom into a slab at rest, by Born–Oppenheimer dynamics in VASP in the functional that is named. It hasn't been checked against measurements."], "members": [{"member": "bare monoclinic HfO₂(-111)", "note": "Its own record lists a doubt.", "r²SCAN": 0.3}, {"member": "fluorinated monoclinic HfO₂(-111), with 18.3 F per nm²", "r²SCAN": 0.31}]}, {"quantity": "the potential energy at the step with the greatest force on the projectile, in eV", "methods_and_checks": ["Single points in VASP on structures from one r²SCAN trajectory for each member, counted from the slab at rest and the projectile far away. All the methods share those structures, and what an impact leaves is partly chance, so their agreement doesn't make a jump between members a trend. No such energy has been checked against a measurement."], "members": [{"member": "bare monoclinic HfO₂(-111)", "note": "Its own record lists a doubt.", "r²SCAN": 4.12, "r²SCAN+rVV10": 4.07, "PBEsol": 3.73, "RPBE": 4.31}, {"member": "fluorinated monoclinic HfO₂(-111), with 18.3 F per nm²", "r²SCAN": 3.24, "r²SCAN+rVV10": 3.18, "PBEsol": 2.87, "RPBE": 3.46}], "agreement": {"margin": 0.2, "all methods": {"on_each_member's_sign": {"agree": 2, "disagree": 0}, "on_each_pair's_order": {"agree": 1, "disagree": 0}}, "r²SCAN+rVV10 against r²SCAN": {"on_each_member's_sign": {"agree": 2, "disagree": 0}, "on_each_pair's_order": {"agree": 1, "disagree": 0}, "mean_difference": -0.055, "mean_absolute_difference_as_percent_of_the_mean_size": 1.5, "mean_absolute_difference_in_changes_between_members_as_percent_of_their_mean_size": 1.1}, "PBEsol against r²SCAN": {"on_each_member's_sign": {"agree": 2, "disagree": 0}, "on_each_pair's_order": {"agree": 1, "disagree": 0}, "mean_difference": -0.38, "mean_absolute_difference_as_percent_of_the_mean_size": 10.3, "mean_absolute_difference_in_changes_between_members_as_percent_of_their_mean_size": 2.3}, "RPBE against r²SCAN": {"on_each_member's_sign": {"agree": 2, "disagree": 0}, "on_each_pair's_order": {"agree": 1, "disagree": 0}, "mean_difference": 0.205, "mean_absolute_difference_as_percent_of_the_mean_size": 5.6, "mean_absolute_difference_in_changes_between_members_as_percent_of_their_mean_size": 3.4}}}, {"quantity": "the lasting energy of the relaxed slab and of all that left it, in eV", "methods_and_checks": ["Single points in VASP on structures from one r²SCAN trajectory for each member, counted from the slab at rest and the projectile far away. All the methods share those structures, and what an impact leaves is partly chance, so their agreement doesn't make a jump between members a trend. No such energy has been checked against a measurement. The periodic cells are small, which can change what leaves and the damage. Such cells were tested against much larger ones with Ar, on a learned potential. Where either cell lost an atom off its top, both lost as many in about 70%. The counts of broken bonds differed by 28% of their mean. Bonds are judged by distance."], "members": [{"member": "bare monoclinic HfO₂(-111)", "note": "Its own record lists a doubt.", "r²SCAN": 0.21, "r²SCAN+rVV10": 0.14, "PBEsol": 0.01, "RPBE": 0.41}, {"member": "fluorinated monoclinic HfO₂(-111), with 18.3 F per nm²", "r²SCAN": -0.02, "r²SCAN+rVV10": -0.04, "PBEsol": -0.31, "RPBE": -0.09}], "agreement": {"margin": 0.3, "all methods": {"on_each_member's_sign": {"agree": 0, "disagree": 0, "too_close_to_tell": 2}, "on_each_pair's_order": {"agree": 0, "disagree": 0, "too_close_to_tell": 1}}, "r²SCAN+rVV10 against r²SCAN": {"on_each_member's_sign": {"agree": 0, "disagree": 0, "too_close_to_tell": 2}, "on_each_pair's_order": {"agree": 0, "disagree": 0, "too_close_to_tell": 1}, "mean_difference": -0.045, "mean_absolute_difference_as_percent_of_the_mean_size": null, "mean_absolute_difference_in_changes_between_members_as_percent_of_their_mean_size": null}, "PBEsol against r²SCAN": {"on_each_member's_sign": {"agree": 0, "disagree": 0, "too_close_to_tell": 2}, "on_each_pair's_order": {"agree": 0, "disagree": 0, "too_close_to_tell": 1}, "mean_difference": -0.245, "mean_absolute_difference_as_percent_of_the_mean_size": null, "mean_absolute_difference_in_changes_between_members_as_percent_of_their_mean_size": null}, "RPBE against r²SCAN": {"on_each_member's_sign": {"agree": 0, "disagree": 0, "too_close_to_tell": 2}, "on_each_pair's_order": {"agree": 0, "disagree": 0, "too_close_to_tell": 1}, "mean_difference": 0.065, "mean_absolute_difference_as_percent_of_the_mean_size": null, "mean_absolute_difference_in_changes_between_members_as_percent_of_their_mean_size": null}}}]}